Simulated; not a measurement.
{"formula": "C16H17NO", "space_group": "P2_1", "property": "spin–orbit splittings at the band edges", "method": {"name": "r²SCAN with spin–orbit coupling", "program": "dft", "known_error": "In our tests on 11 semiconductors with no atom heavier than tellurium, r²SCAN's split-off energies were typically 5% under the measured ones (in Carrier and Wei, arXiv:cond-mat/0403409), while its gaps are usually too narrow, and its spin splittings have had only one test against measurement (Sakano et al., arXiv:1205.3005)."}, "notes": ["The bands, and so the gap, were made self-consistent with spin–orbit coupling, with no atom moved.", "Coordinates of k are in the reciprocal axes of the conventional cell.", "The remaining notes are on the crystal's structure and ground state.", "In a crystal of molecules, the gap in r²SCAN+rVV10 was typically 35 to 45% narrower than by G₀W₀ in our tests."], "structure": {"cell": {"a": 7.674, "b": 10.094, "c": 8.378, "beta": 111.82}, "sites": [["C", "2a", -0.0132, 0, 0.259], ["C", "2a", 0.0837, 0.7321, 0.7464], ["C", "2a", 0.0901, 0.2545, 0.3822], ["C", "2a", 0.1371, 0.6043, 0.8077], ["C", "2a", 0.163, 0.0231, 0.3864], ["C", "2a", 0.2054, 0.6127, 0.4245], ["C", "2a", 0.2162, 0.1507, 0.4504], ["C", "2a", 0.2516, 0.1398, 0.9745], ["C", "2a", 0.2493, 0.6022, 0.2603], ["C", "2a", 0.2729, 0.1209, 0.8184], ["C", "2a", 0.3356, 0.2484, 0.0769], ["C", "2a", 0.379, 0.2086, 0.762], ["C", "2a", 0.4057, 0.184, 0.5926], ["C", "2a", 0.4409, 0.3359, 0.0214], ["C", "2a", 0.4533, 0.5703, 0.3789], ["C", "2a", 0.4638, 0.3162, 0.8661], ["H", "2a", 0.0531, 0.3999, 0.7879], ["H", "2a", 0.085, 0.5585, 0.43], ["H", "2a", 0.1289, 0.354, 0.4315], ["H", "2a", 0.18, 0.8138, 0.7982], ["H", "2a", 0.1679, 0.0712, 1.0159], ["H", "2a", 0.1808, 0.5188, 0.1778], ["H", "2a", 0.198, 0.7148, 0.4631], ["H", "2a", 0.2049, 0.0375, 0.7377], ["H", "2a", 0.2743, 0.5869, 0.9063], ["H", "2a", 0.2284, 0.6916, 0.1827], ["H", "2a", 0.2577, 0.9399, 0.4338], ["H", "2a", 0.318, 0.2651, 0.1979], ["H", "2a", 0.4249, 0.3797, 0.5478], ["H", "2a", 0.4655, 0.5996, 0.6331], ["H", "2a", 0.4533, 0.8853, 0.175], ["H", "2a", 0.5053, 0.4217, 0.0986], ["H", "2a", 0.5117, 0.4802, 0.3463], ["O", "2a", 0.4876, 0.2936, 0.5427], ["N", "2a", 0.3888, 0.5488, 0.5249]], "relaxed_in": "r²SCAN+rVV10", "starting_structure": "a measured one from the Crystallography Open Database"}, "values": {"r²SCAN_gap_without_the_coupling_eV": 4.04, "r²SCAN_gap_with_the_coupling_eV": 4.04, "valence_top_at": "Γ", "conduction_bottom_at": "zone-boundary point k = (0.5, 0, −0.5)", "valence_spin_splitting_meV": 0, "valence_spin_splitting_coefficient_α_eV_Å": "under 0.05", "conduction_spin_splitting_meV": 0, "conduction_spin_splitting_coefficient_α_eV_Å": "under 0.05"}, "ground_state": {"method": "r²SCAN+rVV10", "program": "dft", "energy_above_hull_meV_per_atom": 181, "magnetic_order": "none"}, "notes_on_the_results": {"notes": ["Without the coupling, neither edge is a threefold level that lies clear of the other bands, so no split-off energy is given.", "Spins at the valence edge: the band's two branches lie within 1 meV of each other. Near Γ they have no splitting that is linear in k, or one with a coefficient under 0.05 eV Å.", "Spins at the conduction edge: the band's two branches lie within 1 meV of each other. Near the zone-boundary point k = (0.5, 0, −0.5) they have no splitting that is linear in k, or one with a coefficient under 0.05 eV Å.", "The remaining notes are on the crystal's structure and ground state.", "Its volume ends 8% smaller than in the measured structure from which it began. The calculation leaves out thermal and zero-point expansion."]}, "run_times": {"this_property": ["r²SCAN single point, 2 runs (70 atoms): 18 s (20 k-points) and 44 s (72 k-points) on 16 vCPUs (Intel Xeon).", "r²SCAN single point with band energies, 2 runs (70 atoms, 20 k-points): 22 s (bands at 20 k-points) and 62 s (bands at 68 k-points) on 16 vCPUs (Intel Xeon).", "r²SCAN+SOC single point with band energies (70 atoms, 20 k-points, with a search for the band edges over many further k-points): 4.3 min on 16 vCPUs (Intel Xeon).", "Together these used 1.8 vCPU-hours."]}}